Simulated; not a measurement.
{"formula": "K3LuSi2O7", "space_group": "P6_3/mmc", "property": "effective masses", "method": {"name": "r²SCAN without spin–orbit coupling or phonons, as the bare bands' conductivity masses, averaged over each edge's carriers at 300 K", "program": "The DFT code and BoltzTraP2 26.3.1", "known_error": "In our tests against HSE06 with spin–orbit coupling, r²SCAN's mean masses were 8% off for the electrons of 12 semiconductors and 13% off for the holes of nine, which were mostly too light."}, "notes": ["A carrier's mass is the harmonic mean over directions.", "The distance to the next band is the least at one k-point, among the states within 0.1 eV of the edge.", "r²SCAN puts lutetium's filled 4f level too high, so it may form the valence top here or mix into it, where a real crystal's doesn't.", "Values are capped at 50 mₑ. A heavier mass is only rough, and the interpolation's noise can make it far too light.", "The remaining notes are on the crystal's structure and ground state.", "The gap in r²SCAN is typically 20 to 30% too narrow, by our tests."], "structure": {"cell": {"a": 5.723, "c": 13.979}, "sites": [["K", "2b", 0, 0, 0.25], ["K", "4f", "1/3", "2/3", 0.5892], ["Lu", "2a", 0, 0, 0], ["Si", "4f", "1/3", "2/3", 0.1318], ["O", "2c", "1/3", "2/3", 0.25], ["O", "12k", 0.1781, 0.3562, 0.0952]], "relaxed_in": "r²SCAN", "starting_structure": "a measured one from the Crystallography Open Database"}, "values": {"electron_mass_mₑ": 0.61, "electron_masses_by_direction_mₑ": {"in the ab plane": 0.64, "along c": 0.56}, "electron_density_of_states_mass_mₑ": 0.6, "effective_density_of_conduction_states_at_300_K_per_cm3": 1.2e+19, "conduction_bottom_at": "Γ", "distance_to_the_next_conduction_band_eV": 0.46, "hole_mass_mₑ": 2.7, "hole_masses_by_direction_mₑ": {"in the ab plane": 1.8, "along c": "over 50"}, "hole_density_of_states_mass_mₑ": 4.3, "effective_density_of_valence_states_at_300_K_per_cm3": 2.3e+20, "valence_top_at": "Γ", "distance_to_the_next_valence_band_eV": 0.0}, "ground_state": {"method": "r²SCAN", "program": "dft", "energy_above_hull_meV_per_atom": 0, "magnetic_order": "none"}, "notes_on_the_results": {"notes": ["Holes, whose edge lies at Γ: 1.82 mₑ in the ab plane and 440 along c, with a harmonic mean of 2.73. Their density-of-states mass, with all bands and valleys, is 4.34 mₑ. At the edge's own wavevector, the next band lies 0.01 eV lower. Among the states within 0.1 eV of the edge, that vertical distance falls to zero."]}, "run_times": {"this_property": ["r²SCAN single point with band energies (26 atoms, 32 k-points, bands at 16 k-points): 23 s on 4 vCPUs (AMD EPYC).", "r²SCAN single point with band energies, 5 runs (26 atoms, 32 k-points): from 8 s (bands at 20 k-points) to 30 s (bands at 320 k-points) on 16 vCPUs (AMD EPYC), summing to 91 s.", "BoltzTraP2, band interpolation and Boltzmann transport (26 atoms, 10 bands, 115 irreducible k-points): 12 s on 4 vCPUs (AMD EPYC).", "Together these used 27 vCPU-minutes."]}}